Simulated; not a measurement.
{"material": "amorphous SiO₂/largely crystalline HfO₂ with an oxide layer of 50% Mg and 50% V, at 3.6×10¹⁴ cations/cm²", "family": "thinner and thicker dipole layers between amorphous silica and largely crystalline hafnia", "design": {"dopant": "V", "codopant": "Mg", "share": 50, "cations": 4}, "added_cations_1e14_per_cm2": {"Mg": 1.81, "V": 1.81}, "method": "Learned potentials made this structure. NEP89 quenched the two films, and PET-MAD relaxed them, and then, with every mass set to 25 u, melted the middle of the stack at 5000 K, held it at 3200 K for 4.5 ps, cooled it to 1400 K in 9 ps and then to 100 K, and relaxed it. r²SCAN at 500 eV (PAW, Γ point, dipole correction) then relaxed it for up to 12 steps, towards 0.12 eV/Å. Atoms tagged 0 stayed where the potentials put them, and those tagged 2 moved as one body. The undoped stacks' and crystalline oxides' values were calculated beforehand in the DFT code, with the same PAW files. A threshold shift is the vacuum step of a blank, which is the same stack with a layer of HfO₂, less this stack's. The blank's layer has as many cations as this one. What HSE06 adds to the blank is taken from a blank with eight. No cell was tested for whether bonds still join the silica to the hafnia.", "check_against_measurements": "At this dose the method failed its check. With La, Al and Y, mean shifts from the blank were 0.165 V off, where predicting no shift gives 0.166, though the three came out in the measured order. From the stack with no layer, which wasn't the check's zero, they were 0.05 V off. The measured values were interpolated or scaled from other doses, and the other elements and quantities are unchecked at this one. Measured with Mg alone, in other stacks: −0.2 V (Ritzenthaler et al., ICICDT 2015) and −0.5 V (Sato et al., VLSI Symposium 2008), both at unknown doses. No measured shift was compared for V.", "limits": "There is no silicon channel, gate metal or fixed charge, and the layer was put at the interface by hand. The potentials have no explicit long-range electrostatics. PET-MAD's energies favour large dipoles more than r²SCAN's do, so it probably exaggerates differences between layers. The slab's free faces can set its gap. The melt's height is fixed by an assumed volume for each oxide, which the added thickness mostly repeats.", "note": "This is one small glass. Its step scatters from glass to glass by 0.6 to 1.2 V, depending on the layer, so only the mean of many is a prediction. A state's shares are as the DFT code divides it among the atoms, and another division would give other shares.", "zero_of_the_shifts": "The blank only adds HfO₂ to HfO₂, which should shift nothing, yet its vacuum step lies 0.21 ± 0.05 V from that of the stack with no layer, for an unknown cause. So the zero of these shifts is unsure by about that much, and those from the blank were mostly more negative than the measured ones. This layer's mean shift is negative from the blank and positive from the stack with no layer, so the calculation doesn't show which way it moves a threshold.", "threshold_shift_of_all_cells_V": {"mean": -0.188, "standard_error": 0.069, "cells": 125, "mean_from_the_stack_with_no_layer": 0.022}, "r2SCAN": {"vacuum_step_hafnia_less_silica_eV": -1.064, "slab_gap_eV": 1.56, "highest_filled_state_shares": {"Si": 0.0, "O": 0.92, "Hf": 0.05, "Mg": 0.0, "V": 0.03}, "lowest_empty_state_shares": {"Si": 0.01, "O": 0.28, "Hf": 0.02, "Mg": 0.0, "V": 0.69}, "threshold_shift_V": -0.871, "largest_force_left_eV_per_angstrom": 0.112, "dopants": {"Mg": {"effective_coordination_number": 4.55, "oxygen_bond_angstrom": 2.05, "share_of_its_oxygens_on_Si": 0.62, "share_of_its_oxygens_on_Hf": 0.38}, "V": {"effective_coordination_number": 3.89, "oxygen_bond_angstrom": 1.739, "share_of_its_oxygens_on_Si": 0.44, "share_of_its_oxygens_on_Hf": 0.44}}, "Si_O_Si_bridges": 42, "oxygens_on_one_Si": 12, "O_O_bonds": 0}, "structure_from_the_learned_potentials": {"cell_angstrom": [10.5, 10.5, 27.0], "elements": "Si O O O O Si Si O O O Si O Si O O Si Si O Si Si O O O O O O O Si O O Si O O O O O O O Si O Si Si O O Si O Si O O O O Si O O O O Si O O O Si O O Si O O Si O O Si Si Si O Hf Hf O O O O O O O O Hf O Hf O O O O O Hf O Hf O Hf O O O O O Hf Hf O O Hf Hf O O O O O Hf Hf O O O O Hf Hf O O O O Hf Hf O O O O Hf Hf O O Hf Hf O Hf Hf O O O Hf O O O O O O Mg O Mg V O V", "tags": "00000101101101110010101010110010110000110110010101101101111000011010010022122212111111222121212112212111221211122211112212211211122222211221221111111111111", "positions_angstrom": [[2.89, 8.423, 5.603], [7.888, 6.806, 5.951], [8.286, 2.009, 6.93], [9.665, 8.575, 5.455], [4.387, 8.602, 5.028], [9.895, 9.713, 12.007], [6.776, 9.222, 8.485], [4.028, 3.112, 9.766], [1.54, 2.073, 14.163], [8.072, 8.752, 7.621], [10.111, 7.047, 13.685], [0.093, 6.187, 10.097], [1.938, 3.24, 6.67], [7.241, 0.083, 9.325], [5.786, 2.958, 14.179], [9.093, 5.738, 9.804], [1.843, 8.073, 8.144], [3.144, 2.26, 6.191], [7.333, 8.127, 10.992], [1.388, 6.0, 6.145], [6.319, 2.233, 10.322], [4.971, 0.527, 5.438], [1.032, 6.92, 14.564], [1.742, 9.541, 5.246], [8.694, 4.502, 10.832], [8.966, 5.626, 8.14], [8.478, 9.25, 11.37], [8.457, 4.626, 12.476], [0.643, 9.047, 7.603], [0.4, 2.81, 6.366], [0.018, 1.372, 10.049], [2.182, 4.626, 5.907], [3.621, 8.958, 16.101], [2.358, 4.944, 10.296], [7.006, 9.18, 5.193], [5.868, 2.868, 5.882], [1.496, 6.551, 7.676], [10.315, 5.756, 5.847], [0.728, 0.689, 14.298], [6.319, 8.326, 9.727], [8.16, 8.385, 6.026], [7.458, 1.124, 10.586], [7.136, 0.788, 12.165], [10.125, 0.452, 5.975], [8.85, 5.644, 6.516], [1.3, 2.369, 10.405], [0.329, 9.528, 6.065], [2.098, 7.776, 9.726], [4.987, 1.571, 7.942], [8.999, 1.694, 10.563], [3.791, 8.562, 13.211], [9.874, 1.693, 6.947], [0.299, 10.425, 10.838], [8.137, 6.857, 10.483], [2.157, 7.042, 5.168], [5.617, 7.201, 14.582], [5.38, 8.337, 13.488], [1.902, 6.576, 12.106], [6.352, 8.067, 12.255], [5.635, 9.435, 7.358], [4.702, 1.822, 6.349], [6.578, 3.609, 8.244], [3.113, 8.473, 7.22], [1.634, 6.372, 10.572], [0.017, 8.314, 12.605], [1.97, 3.516, 8.255], [2.426, 3.445, 9.765], [10.328, 1.296, 8.432], [8.047, 4.34, 6.052], [5.441, 2.681, 9.062], [7.188, 3.207, 6.774], [5.518, 9.542, 5.744], [3.561, 2.168, 20.145], [0.061, 0.698, 21.538], [1.521, 7.37, 16.817], [7.057, 2.168, 20.149], [5.306, 4.655, 21.914], [5.312, 7.096, 21.965], [5.244, 3.474, 18.263], [5.313, 9.905, 21.911], [1.891, 9.982, 14.088], [9.632, 5.67, 12.987], [8.849, 0.863, 17.841], [3.612, 10.125, 17.922], [9.95, 0.261, 13.308], [0.185, 4.667, 17.845], [0.058, 4.696, 19.957], [0.055, 7.419, 20.152], [0.066, 9.947, 19.953], [8.867, 3.969, 18.339], [1.814, 9.902, 21.908], [5.492, 7.326, 16.669], [3.558, 4.696, 19.959], [3.523, 4.87, 17.803], [0.059, 2.17, 20.151], [6.962, 4.678, 17.851], [1.947, 8.755, 18.268], [3.559, 7.417, 20.155], [8.807, 4.655, 21.913], [8.809, 8.874, 18.302], [7.063, 7.415, 20.146], [1.871, 2.39, 16.203], [8.764, 7.826, 16.499], [5.158, 8.716, 18.254], [1.813, 1.844, 21.961], [3.562, 0.698, 21.536], [5.479, 2.395, 16.365], [8.805, 7.1, 21.972], [4.039, 5.005, 13.62], [3.718, 0.983, 15.454], [7.39, 6.454, 17.019], [3.565, 9.942, 19.954], [7.059, 5.949, 21.541], [8.807, 3.285, 20.44], [5.16, 6.004, 18.143], [3.251, 6.343, 16.231], [3.603, 3.425, 16.261], [8.574, 3.195, 13.241], [7.058, 0.7, 21.54], [8.809, 8.535, 20.437], [5.278, 0.824, 17.735], [1.807, 4.652, 21.913], [8.813, 9.908, 21.905], [10.172, 6.42, 17.006], [7.36, 1.755, 13.865], [1.808, 8.533, 20.437], [8.894, 7.638, 14.522], [1.969, 0.817, 17.674], [6.927, 0.958, 15.656], [5.307, 1.848, 21.967], [5.308, 3.287, 20.439], [5.312, 8.533, 20.438], [1.803, 7.094, 21.967], [7.06, 9.945, 19.956], [0.054, 5.948, 21.543], [7.165, 10.362, 17.727], [1.794, 3.396, 18.273], [1.81, 3.286, 20.437], [3.556, 5.947, 21.544], [0.99, 4.185, 15.967], [8.807, 1.848, 21.966], [7.06, 4.693, 19.958], [0.034, 10.351, 17.761], [5.642, 5.044, 15.779], [1.799, 5.976, 18.252], [0.232, 0.906, 15.846], [5.422, 9.863, 14.204], [0.104, 8.878, 16.405], [7.196, 3.262, 16.547], [2.314, 5.294, 14.625], [6.951, 5.157, 12.928], [1.964, 8.157, 13.086], [3.709, 9.972, 14.695], [6.977, 8.869, 16.402], [5.6, 4.822, 14.109]]}, "structure_after_r2SCAN": {"cell_angstrom": [10.5, 10.5, 27.0], "elements": "Si O O O O Si Si O O O Si O Si O O Si Si O Si Si O O O O O O O Si O O Si O O O O O O O Si O Si Si O O Si O Si O O O O Si O O O O Si O O O Si O O Si O O Si O O Si Si Si O Hf Hf O O O O O O O O Hf O Hf O O O O O Hf O Hf O Hf O O O O O Hf Hf O O Hf Hf O O O O O Hf Hf O O O O Hf Hf O O O O Hf Hf O O O O Hf Hf O O Hf Hf O Hf Hf O O O Hf O O O O O O Mg O Mg V O V", "tags": "00000101101101110010101010110010110000110110010101101101111000011010010022122212111111222121212112212111221211122211112212211211122222211221221111111111111", "positions_angstrom": [[2.89, 8.423, 5.603], [7.888, 6.806, 5.951], [8.286, 2.009, 6.93], [9.665, 8.575, 5.455], [4.387, 8.602, 5.028], [9.936, 9.722, 11.786], [6.776, 9.222, 8.485], [4.051, 3.054, 9.771], [1.546, 2.149, 13.782], [8.072, 8.752, 7.621], [10.16, 7.124, 13.426], [0.198, 6.09, 10.053], [1.938, 3.24, 6.67], [7.182, 0.091, 9.303], [5.869, 2.91, 13.858], [9.178, 5.704, 9.767], [1.843, 8.073, 8.144], [3.144, 2.26, 6.191], [7.432, 8.104, 10.889], [1.388, 6.0, 6.145], [6.362, 2.236, 10.32], [4.971, 0.527, 5.438], [1.063, 7.101, 14.304], [1.742, 9.541, 5.246], [8.789, 4.44, 10.731], [8.966, 5.626, 8.14], [8.53, 9.3, 11.129], [8.582, 4.615, 12.366], [0.643, 9.047, 7.603], [0.4, 2.81, 6.366], [0.054, 1.405, 10.022], [2.182, 4.626, 5.907], [3.482, 9.032, 15.742], [2.501, 4.946, 10.233], [7.006, 9.18, 5.193], [5.868, 2.868, 5.882], [1.496, 6.551, 7.676], [10.315, 5.756, 5.847], [0.746, 0.77, 13.972], [6.379, 8.225, 9.654], [8.16, 8.385, 6.026], [7.482, 1.103, 10.566], [7.186, 0.753, 12.132], [10.125, 0.452, 5.975], [8.85, 5.644, 6.516], [1.31, 2.413, 10.402], [0.329, 9.528, 6.065], [2.12, 7.77, 9.731], [4.987, 1.571, 7.942], [9.029, 1.656, 10.549], [3.845, 8.684, 12.807], [9.874, 1.693, 6.947], [0.41, 10.435, 10.691], [8.284, 6.839, 10.486], [2.157, 7.042, 5.168], [5.506, 7.203, 14.306], [5.379, 8.378, 13.248], [2.008, 6.5, 12.08], [6.488, 8.116, 12.157], [5.635, 9.435, 7.358], [4.702, 1.822, 6.349], [6.578, 3.609, 8.244], [3.113, 8.473, 7.22], [1.72, 6.321, 10.528], [0.085, 8.298, 12.262], [1.97, 3.516, 8.255], [2.47, 3.43, 9.751], [10.328, 1.296, 8.432], [8.047, 4.34, 6.052], [5.469, 2.664, 9.065], [7.188, 3.207, 6.774], [5.518, 9.542, 5.744], [3.586, 2.277, 19.745], [0.085, 0.806, 21.138], [1.578, 7.482, 16.441], [7.081, 2.276, 19.75], [5.33, 4.764, 21.515], [5.336, 7.205, 21.566], [5.289, 3.56, 17.868], [5.337, 10.013, 21.511], [1.908, 10.081, 13.707], [9.75, 5.675, 12.845], [8.86, 0.935, 17.491], [3.599, 10.244, 17.538], [9.931, 0.263, 13.079], [0.219, 4.786, 17.444], [0.082, 4.804, 19.558], [0.08, 7.528, 19.753], [0.091, 10.056, 19.554], [8.906, 4.06, 17.93], [1.838, 10.011, 21.509], [5.549, 7.407, 16.346], [3.583, 4.805, 19.559], [3.547, 4.972, 17.392], [0.083, 2.279, 19.752], [7.018, 4.721, 17.427], [1.945, 8.877, 17.903], [3.584, 7.526, 19.755], [8.831, 4.764, 21.514], [8.834, 8.954, 17.922], [7.088, 7.524, 19.747], [1.868, 2.524, 15.821], [8.805, 7.911, 16.14], [5.163, 8.819, 17.856], [1.838, 1.952, 21.561], [3.586, 0.806, 21.136], [5.474, 2.451, 16.054], [8.83, 7.208, 21.573], [4.119, 4.94, 13.236], [3.739, 1.054, 15.118], [7.435, 6.487, 16.59], [3.59, 10.05, 19.554], [7.084, 6.058, 21.142], [8.832, 3.394, 20.04], [5.207, 6.072, 17.768], [3.278, 6.399, 15.837], [3.624, 3.464, 15.907], [8.741, 3.213, 13.146], [7.082, 0.808, 21.141], [8.833, 8.644, 20.038], [5.273, 0.914, 17.433], [1.831, 4.76, 21.514], [8.838, 10.017, 21.506], [10.21, 6.53, 16.631], [7.525, 1.774, 13.769], [1.833, 8.642, 20.038], [8.905, 7.768, 14.147], [1.977, 0.937, 17.296], [6.916, 0.923, 15.445], [5.331, 1.957, 21.568], [5.333, 3.396, 20.04], [5.336, 8.642, 20.039], [1.827, 7.203, 21.567], [7.084, 10.054, 19.557], [0.079, 6.056, 21.143], [7.169, 10.431, 17.365], [1.81, 3.508, 17.872], [1.834, 3.394, 20.038], [3.581, 6.056, 21.145], [1.018, 4.313, 15.561], [8.832, 1.957, 21.567], [7.085, 4.802, 19.559], [0.055, 10.448, 17.396], [5.669, 4.973, 15.448], [1.839, 6.082, 17.87], [0.228, 1.024, 15.495], [5.418, 9.861, 14.024], [0.122, 8.992, 16.029], [7.26, 3.245, 16.151], [2.341, 5.495, 14.061], [7.068, 5.158, 12.736], [2.015, 8.283, 12.734], [3.695, 10.056, 14.364], [7.011, 8.907, 16.052], [5.652, 4.737, 13.787]]}, "run_times": ["melt and quench of 2 cells with the learned potential PET-MAD, 64 runs (155 atoms): 1,816 to 5,618 s each on 4 vCPUs (AMD EPYC, Intel Xeon).", "r²SCAN relaxation, 128 runs (155 atoms): 90 to 798 s each on 16 vCPUs (AMD EPYC, Intel Xeon).", "HSE06 single point, 4 runs (155 atoms): 434 to 780 s each on 16 vCPUs (AMD EPYC)."]}